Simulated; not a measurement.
{"material": "amorphous Nb₃₂Ba₉Te₅₉ oxide", "nominal_atomic_percent": {"Ba": 2.93, "Nb": 10.42, "O": 67.43, "Te": 19.22}, "how_its_cells_were_made": "The learned potential PET-MAD-S 1.6 cooled 6 melts of about 99 atoms (starting temperature 3500 to 4100 K) at 76 to 90 K/ps, with its pressure corrected to DFT's, to 45% of their starting temperature, and then to 300 K in a few ps. VASP, in r²SCAN+rVV10 without spin, then relaxed each glass's atoms and volume at 0 K. Springs kept the hot anions from pairing. So fast a quench leaves more disorder than a real glass has, and the composition may really crystallise or unmix.", "cell": "Number 4 of 6. One cell's values scatter about the glass's.", "atoms_in_the_cell": {"Ba": 3, "Nb": 10, "O": 66, "Te": 19}, "structure": {"method": "A learned potential's quench, last relaxed in r²SCAN+rVV10 by our DFT code.", "cubic_cell_side_angstrom": 11.616, "positions_angstrom": {"Ba": [[5.14, 11.09, 0.45], [10.71, 6.52, 10.85], [1.31, 2.25, 10.7]], "Nb": [[11.47, 3.9, 2.23], [6.17, 6.2, 10.56], [9.79, 6.83, 3.77], [1.23, 10.14, 0.35], [5.14, 8.05, 2.89], [2.63, 7.75, 10.57], [1.61, 10.62, 8.58], [6.52, 2.6, 10.29], [2.04, 2.31, 6.97], [3.9, 10.54, 4.35]], "O": [[0.79, 8.45, 11.24], [6.66, 1.81, 0.25], [1.31, 1.05, 8.15], [11.54, 2.07, 1.41], [4.1, 0.45, 3.1], [5.79, 4.36, 10.87], [3.23, 2.59, 1.4], [8.35, 3.61, 10.31], [5.8, 10.45, 9.24], [10.8, 7.41, 1.91], [0.75, 3.78, 6.49], [3.43, 11.15, 8.62], [2.95, 5.29, 3.17], [1.18, 11.22, 10.34], [10.43, 1.64, 10.13], [11.24, 4.45, 9.19], [9.77, 2.95, 2.97], [3.83, 9.28, 2.52], [8.02, 10.49, 0.38], [0.84, 9.57, 2.17], [10.87, 10.73, 0.37], [1.09, 3.34, 3.59], [9.38, 8.79, 10.74], [1.93, 10.59, 4.24], [2.2, 8.8, 8.98], [6.26, 3.5, 8.16], [1.18, 10.26, 6.78], [2.43, 6.86, 0.81], [1.28, 1.18, 5.53], [6.25, 9.78, 6.66], [3.05, 9.44, 11.45], [9.56, 6.11, 5.52], [7.61, 2.78, 5.77], [5.87, 10.17, 4.07], [8.46, 9.88, 8.32], [7.78, 1.43, 9.15], [1.22, 4.55, 1.01], [4.78, 7.88, 7.67], [6.93, 5.37, 6.13], [9.77, 0.98, 6.55], [3.86, 1.92, 7.34], [6.36, 7.66, 4.44], [6.93, 6.2, 8.96], [11.18, 5.37, 3.37], [3.86, 8.46, 4.83], [10.05, 4.58, 0.86], [10.1, 7.36, 8.23], [4.93, 6.51, 1.93], [4.37, 6.93, 10.42], [3.05, 3.33, 5.36], [11.43, 7.95, 4.37], [11.09, 9.99, 8.89], [4.04, 11.19, 5.98], [2.28, 0.11, 1.06], [6.41, 8.97, 1.82], [7.8, 5.96, 0.2], [8.47, 5.74, 2.79], [1.68, 6.19, 9.81], [5.04, 1.39, 9.74], [11.4, 0.46, 3.38], [7.95, 7.78, 6.74], [8.78, 8.34, 3.65], [6.73, 8.11, 11.04], [3.46, 5.93, 6.14], [8.62, 0.67, 3.92], [2.22, 3.72, 8.55]], "Te": [[1.86, 4.66, 4.81], [8.15, 0.89, 5.73], [9.56, 10.69, 10.62], [4.98, 0.44, 8.05], [8.01, 8.58, 0.75], [6.49, 8.93, 8.35], [7.25, 9.21, 5.03], [2.46, 1.34, 2.52], [10.02, 9.12, 7.55], [9.99, 1.15, 2.37], [0.38, 11.2, 5.15], [3.29, 7.74, 6.53], [1.03, 5.16, 8.21], [8.51, 6.02, 7.13], [5.99, 3.75, 6.38], [8.25, 4.52, 1.36], [0.83, 7.79, 2.76], [9.33, 2.58, 9.0], [3.14, 5.15, 1.3]]}}, "density": {"method": "The volume that VASP's r²SCAN+rVV10 gave after the learned potential's quench.", "known_error": "It was 4% from the measured density (root mean square) in 45 oxide glasses and dense films.", "g_per_cm3": 5.11}, "thermal_conductivity": {"method": "Calculated by the harmonic theory of Allen and Feldman, in r²SCAN+rVV10 without spin, by our plane-wave PAW DFT code. That relaxed the cell's atoms again at its volume, to 0.003 eV/Å, and found its force constants by perturbation theory, at 500 eV and Γ. They were interpolated to 4×4×4 wavevectors, with the long-ranged forces of the Born charges. A mode's diffusivity sums its couplings to the others by the heat flux, and we gave that sum's delta function a Gaussian's standard deviation of 0.97 meV, which is four spacings of the lower half of the modes. The modes have Bose–Einstein statistics, and the structure is frozen at every temperature. Anharmonicity, the long free paths of sound waves, any electrons' heat and a film's interfaces are left out.", "known_error": "It usually reads low, and it failed its check on films. For about 55 bulk oxide glasses at room temperature, it gave a median 0.8 of the measured value, and 0.65 to 1.1 for eight in ten. About a quarter of those were measured as diffusivities, which we multiplied by our own heat capacities. For 19 oxide and nitride films the median was 0.8 too, but that range was 0.5 to 1.6, and it predicted the changes between one laboratory's films no better than assuming none. In–Zn and In–Ga–Zn oxides read 0.45 to 0.75, and no oxide of Hf or Zr could be checked. Other temperatures are nearly unchecked, and the cold values can be much lower still, as Si₃N₄'s was at 100 K.", "at_300_k_w_per_m_k": 0.535, "along_x_y_and_z_at_300_k_w_per_m_k": [0.506, 0.534, 0.565], "by_temperature_w_per_m_k": {"100 K": 0.306, "150 K": 0.396, "200 K": 0.459, "250 K": 0.503, "300 K": 0.535, "400 K": 0.576, "500 K": 0.599, "600 K": 0.613}}, "dielectric_response": {"method": "Perturbation theory in r²SCAN+rVV10 by our DFT code, on a shifted 2×2×2 mesh, with the ions' part from the harmonic modes at Γ. One soft mode can dominate that part in a cell.", "known_error": "These weren't themselves checked against measurements. In 356 oxide cells both constants were a median 2% above those of a method in VASP, whose static constant erred by about 25% against measured oxides. That one was 1.6 to 1.8 times too high for five of nine films with much La or Zr, and only 0.4 to 0.6 of the four highest measured constants, those of Nb₂O₅, SrTa₂O₆, LaLuO₃ and a bismuth borate.", "electronic_dielectric_constant": 4.38, "static_dielectric_constant": 35.2, "mean_born_charges_e": {"Ba": 2.9, "Nb": 6.29, "O": -2.31, "Te": 4.24}}, "run_times": ["r²SCAN+rVV10 relaxation, perturbation theory with a field and Allen–Feldman sums in our DFT code (98 atoms): 831 s on 16 vCPUs (AMD EPYC)."]}